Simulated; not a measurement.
{"formula": "SrZnHf2N4", "space_group": "Cmcm", "property": "dielectric response", "method": {"name": "r²SCAN perturbation theory, at 0 K", "program": "dft", "known_error": "In our tests against measurements, in r²SCAN, electronic permittivities over 5, in transition metals' compounds, were typically 16% too high (12 crystals), and static ones over 40 were from 6 to 130% too high, the largest worst (8, mostly measured at room temperature)."}, "notes": ["In our tests on crystals that have gaps under 1.5 eV and no Pb or Bi, the electronic permittivity was up to 40% off.", "The indices and the reflectance, at normal incidence, hold well below the gap and above the vibrations, and the polarisability is by Clausius and Mossotti's relation. A single permittivity is a mean over directions, and the single index and the reflectance follow from the mean electronic permittivity. The principal indices are listed lowest first, and the birefringence is their spread.", "Tensors have x along a and y in the plane of a and b, and a Born tensor is that of the atom at its site's listed position, with a row for each direction of the field. An element's sites are numbered in the structure's order.", "The listed frequencies are harmonic, at Γ and transverse, with each degenerate set given once. Stability away from Γ wasn't calculated.", "The values leave out spin–orbit coupling."], "caution": "Some of these results are doubtful; see the notes after them.", "structure": {"cell": {"a": 3.307, "b": 11.067, "c": 11.354}, "sites": [["Sr", "4c", 0, 0.1017, 0.25], ["Zn", "4c", 0, 0.834, 0.25], ["Hf", "8f", 0, 0.3661, 0.0506], ["N", "4a", 0, 0, 0], ["N", "4c", 0, 0.4301, 0.25], ["N", "8f", 0, 0.2585, 0.6022]], "relaxed_in": "r²SCAN", "starting_structure": "a calculated one from the Alexandria database"}, "values": {"static_permittivity": 72.5, "electronic_permittivity": 7.8, "ionic_permittivity": 64.7, "refractive_index": 2.79, "principal_refractive_indices": [2.698, 2.779, 2.897], "birefringence": 0.2, "reflectance_below_the_gap": 0.223, "electronic_polarisability_Å3_per_formula_unit": 17.2, "static_permittivity_tensor": [[114, 0, 0], [0, 42.4, 0], [0, 0, 61.0]], "electronic_permittivity_tensor": [[8.39, 0, 0], [0, 7.72, 0], [0, 0, 7.28]], "born_charges_e": [{"site": "Sr", "mean": 2.51, "tensor": [[2.21, 0, 0], [0, 3.03, 0], [0, 0, 2.28]]}, {"site": "Zn", "mean": 1.39, "tensor": [[1.54, 0, 0], [0, 0.99, 0], [0, 0, 1.64]]}, {"site": "Hf", "mean": 5.42, "tensor": [[6.03, 0, 0], [0, 5.28, 0.44], [0, 0.7, 4.95]]}, {"site": "N1", "mean": -4.05, "tensor": [[-5.39, 0, 0], [0, -4.49, 1.1], [0, 0.66, -2.27]]}, {"site": "N2", "mean": -3.26, "tensor": [[-2.91, 0, 0], [0, -2.66, 0], [0, 0, -4.21]]}, {"site": "N3", "mean": -3.72, "tensor": [[-3.75, 0, 0], [0, -3.72, 0.57], [0, 0.87, -3.68]]}], "infrared_active_frequencies_cm-1": [54, 92, 102, 117, 133, 146, 174, 198, 222, 266, 277, 290, 384, 406, 413, 527, 528, 567, 617, 699, 770], "permittivity_that_each_adds": [4.76, 18.1, 3.15, 1.53, 0.25, 7.28, 7.98, 8.99, 3.9, 3.22, 0.65, 3.02, 1.09, 0.0, 0.04, 0.04, 0.2, 0.05, 0.17, 0.25, 0.06], "other_optical_frequencies_cm-1": [65, 67, 82, 99, 102, 113, 153, 156, 182, 191, 210, 211, 254, 259, 397, 411, 416, 419, 445, 462, 532, 619, 733, 741], "highest_polar_longitudinal_frequency_cm-1": 788}, "ground_state": {"method": "r²SCAN", "program": "dft", "energy_above_hull_meV_per_atom": 0, "magnetic_order": "none"}, "notes_on_the_results": {"notes": ["The k-mesh may be coarse for the vibrations. It wasn't refined further, since a small error in their forces would change the static permittivity by under 4%.", "The least direct gap is only 1.18 eV in r²SCAN, whose gaps are usually too narrow, so the electronic permittivity and the figures that grow with it may be too large. In our tests r²SCAN's ε∞ was 7% above measurement in GaAs, but 29% in Cu₂O, whose band edge has d states.", "Of the 64.7 that the ions add to the mean permittivity, 18.1 comes from the vibration at 92 cm⁻¹ (kinetic energy 50% Sr, 32% Hf and 15% N), 8.99 from that at 198 cm⁻¹ (58% N and 39% Zn) and 7.98 from that at 174 cm⁻¹ (38% Zn, 33% Sr and 26% N). The lowest vibration that adds 0.1 or more is at 54 cm⁻¹ (93% Hf), and adds 4.76. The polar vibrations' mean frequency, weighted by what each adds and taken over inverse squares, is 112 cm⁻¹.", "The lowest optical vibration's kinetic energy is 93% Hf, and the highest one's 97% N.", "The structure's symmetry forbids piezoelectricity.", "The remaining notes are on the crystal's structure and ground state.", "At its size, the gap in r²SCAN is typically 20 to 40% too narrow, by our tests, and can be under half the real one."]}, "run_times": {"this_property": ["r²SCAN DFPT Γ-point phonons, permittivity and Born charges with their ground state (16 atoms, 180 k-points, further k-points of its own for the field's response): 2.4 min on 16 vCPUs (AMD EPYC)."]}}